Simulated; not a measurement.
{"material": "Pnma Ni₂Si(101) on Pa-3 PdAs₂(111)", "family": "joints between two conductors", "design": {"substrate": "PdAs2", "film": "Ni2Si", "fit": 1}, "method": "One abrupt interface between two stoichiometric slabs in vacuum, at 0 K, with the film strained to the substrate. Indices are on the axes of each space group's standard setting. Each crystal was relaxed beforehand in r²SCAN+rVV10 in VASP. The learned potential PET-MAD ranked its faces and endings, and with D3 chose the arrangement, and but for magnetic metals and some other magnets set the film's thinning and inner displacements and each slab's far face, which DFT holds as they are. r²SCAN+rVV10 in our DFT code (PAW, 480 eV, dipole correction) relaxed up to 6 Å on each side of the interface, and the same atoms of each slab alone, for up to three pairs of endings. The values are those of the pair with the highest work of separation less the cost of its two cuts, which is the potential's less what the bare slabs gain in DFT.", "check_against_measurements": {"summary": "The works were compared with published values for 30 pairs. The 6 pairs of solid elements, whose values rest on estimated surface energies, were 0.27 J/m² off (root mean square), but the 24 of a metal on a carbide, nitride or boride, mostly measured as liquid drops and then raised by 28% (the median by which the solid metals' calculated surface energies exceed their liquids' measured surface tensions), were 1.3 J/m² too high on average, and their differences hardly beat predicting none (1.15 against 1.26 J/m²). The work functions of 41 faces, nearly all of elements, were 0.31 eV off, and 0.11 eV too low on average. Works between other compounds, and the distance, are unchecked. About a fifth of the library was added after this comparison: most of its magnets, ordered alloys and semimetals, every crystal of over 24 atoms, and those with Pr, Nd or a noble gas.", "properties": {"work of separation": {"bar": "missed, with an error in a change of 1.18 J/m², against a bar of 0.45 and 1.44 for predicting no change", "least_change_taken_as_resolved": "1.45 J/m²"}, "contact potential": {"bar": "missed, with an error in a change of 0.41 eV, against a bar of 0.30 and 0.82 for predicting no change", "least_change_taken_as_resolved": "0.45 eV"}}}, "warnings": ["Nothing tests how far the two crystals would react in time, or whether this interface could be grown. Other faces, endings or oxygen contents can give very different values."], "substrate": {"formula": "PdAs2", "space_group": "Pa-3", "lattice_lengths_A": [6.01, 6.01, 6.01], "face": "(111)", "cells_in_the_ending": 1, "outer_planes_before_relaxing": "As, Pd₄ at 0.5 Å, As at 1.0 Å, As₃ at 1.9 Å", "on_the_relaxed_bare_face": "each element's outermost atom lies at a depth of 0.0 Å for As and 0.6 Å for Pd", "bare_work_function_eV": 4.53}, "film": {"formula": "Ni2Si", "space_group": "Pnma", "lattice_lengths_A": [4.913, 3.698, 6.996], "face": "(101)", "cells_in_the_ending": 1, "outer_planes_before_relaxing": "NiSi, Ni₂ at 0.5 Å, NiSi at 1.0 Å, NiSi at 2.1 Å", "on_the_relaxed_bare_face": "each element's outermost atom lies at a depth of 0.0 Å for Ni and 0.2 Å for Si", "note": "The lattice lengths are the unstrained crystal's, and the bare levels the strained film's.", "bare_work_function_eV": 4.98}, "fit": "4 cells of Ni₂Si(101) on 2 of PdAs₂(111), with [10-1] along [10-1], in 125.1 Å² and 240 atoms; the film is strained by −0.5% and −0.6% in the plane and +0.7% along its normal", "values": {"work_of_separation_J_per_m2": 2.63, "shortest_distance_across_A": 2.28, "contact_potential_eV": 0.45}, "standard_errors": {}, "definitions": {"work_of_separation_J_per_m2": "The energy to part the interface into two relaxed slabs, with the film still strained.", "shortest_distance_across_A": "The shortest distance between an atom of the substrate and one of the film.", "contact_potential_eV": "The film's work function less the substrate's, on the bare faces that join."}, "search": ["the learned potential PET-MAD, with D3's dispersion, relaxed 108 placings of 9 pairs of endings, and has a work of separation of 2.89 J/m² for this one", "PdAs₂ ends, before relaxing and in one cell of its face, in As, Pd₄ at 0.5 Å, As at 1.0 Å, As₃ at 1.9 Å", "Ni₂Si ends, before relaxing and in one cell of its face, in NiSi, Ni₂ at 0.5 Å, NiSi at 1.0 Å, NiSi at 2.1 Å"], "other_endings": ["in the same DFT with PdAs₂ ending in As₃, As at 0.8 Å, Pd₄ at 1.3 Å, As at 1.9 Å, which ranks 0.12 J/m² behind: contact potential +0.15 eV and work of separation 2.53 J/m², with a bare work function of 4.83 eV for PdAs₂ and Ni–As nearest across (its joined cell's furthest atom, of Si, moved 0.43 Å; less sure, for a rearranged bare slab)", "in the same DFT with Ni₂Si ending in NiSi, Ni₂Si at 0.7 Å, Ni at 1.2 Å, NiSi at 2.2 Å, which ranks 0.13 J/m² behind: contact potential +0.49 eV and work of separation 2.47 J/m², with a bare work function of 5.02 eV for Ni₂Si and Ni–As nearest across (its joined cell's furthest atom, of As, moved 0.56 Å)"], "bonding": "shortest distance across 2.28 Å (Ni–As, the film's atom first); contacts within 1.17 times their covalent radii and 0.7 Å of both atoms' shortest: Ni–As 8.0 per nm² at 2.28–2.82 Å, Si–Pd 8.0 per nm² at 2.33–2.85 Å, Ni–Pd 18.4 per nm² at 2.44–2.97 Å", "structure": {"cell_A": [[8.499, 0.0, 0.0], [0.0, 14.722, 0.0], [0.0, 0.0, 38.4]], "symbols": "As As As As As As As Pd Pd Pd Pd As As As As As As As As Pd Pd Pd Pd As As As As As As As As Pd Pd Pd Pd As As As As As As As As Pd Pd Pd Pd As As As As As As As As Pd Pd Pd Pd As As As As As As As As Pd Pd Pd Pd As As As As As As As As Pd Pd Pd Pd As As As As As As As As Pd Pd Pd Pd As Ni Si Ni Ni Ni Si Si Ni Ni Ni Si Ni Ni Si Ni Ni Ni Si Si Ni Ni Ni Si Ni Ni Si Ni Ni Ni Si Si Ni Ni Ni Si Ni Ni Si Ni Ni Ni Si Si Ni Ni Ni Si Ni Ni Si Ni Ni Ni Si Si Ni Ni Ni Si Ni Ni Si Ni Ni Ni Si Si Ni Ni Ni Si Ni Ni Si Ni Ni Ni Si Si Ni Ni Ni Si Ni Ni Si Ni Ni Ni Si Si Ni Ni Ni Si Ni Ni Si Ni Ni Ni Si Si Ni Ni Ni Si Ni Ni Si Ni Ni Ni Si Si Ni Ni Ni Si Ni Ni Si Ni Ni Ni Si Si Ni Ni Ni Si Ni Ni Si Ni Ni Ni Si Si Ni Ni Ni Si Ni", "substrate_atoms": 96, "positions_from_the_learned_potential_A": [[1.32, 2.16, 6.72], [1.71, 7.42, 6.71], [5.46, 5.13, 6.72], [7.51, 1.81, 7.63], [3.17, 5.6, 7.64], [6.31, 7.31, 7.64], [4.25, 2.45, 8.08], [0.0, 14.72, 9.09], [4.35, 0.03, 8.79], [6.3, 3.75, 8.79], [2.1, 3.58, 8.79], [8.5, 4.91, 9.34], [5.22, 5.43, 10.26], [1.19, 1.81, 10.26], [6.34, 0.12, 10.26], [3.22, 4.29, 10.98], [3.17, 0.65, 10.98], [6.35, 2.42, 10.98], [0.0, 4.91, 11.82], [4.25, 2.45, 12.35], [0.0, 2.45, 12.35], [2.12, 6.13, 12.35], [6.37, 6.13, 12.35], [0.0, 0.0, 12.87], [5.24, 0.57, 13.68], [5.39, 4.25, 13.68], [2.12, 2.54, 13.68], [7.52, 6.79, 14.48], [7.35, 3.12, 14.49], [2.13, 4.81, 14.49], [8.49, 0.01, 15.29], [8.5, 4.92, 15.82], [4.25, 4.91, 15.81], [2.13, 1.23, 15.82], [6.36, 1.24, 15.84], [4.25, 2.46, 16.43], [1.0, 2.99, 17.13], [1.09, 6.72, 17.2], [6.36, 5.08, 17.12], [7.53, 1.81, 18.02], [3.14, 5.63, 17.93], [6.29, 7.34, 18.06], [4.35, 2.48, 19.01], [8.45, 0.01, 19.47], [4.09, 0.02, 19.26], [6.49, 3.7, 19.11], [2.23, 3.74, 19.17], [0.07, 4.95, 19.56], [5.57, 9.52, 6.72], [5.96, 0.06, 6.71], [1.21, 12.49, 6.72], [3.26, 9.17, 7.63], [7.42, 12.96, 7.64], [2.06, 14.67, 7.64], [8.5, 9.81, 8.08], [4.25, 7.36, 9.09], [0.1, 7.39, 8.79], [2.05, 11.11, 8.79], [6.35, 10.94, 8.79], [4.25, 12.27, 9.34], [0.97, 12.79, 10.26], [5.44, 9.17, 10.26], [2.09, 7.48, 10.26], [7.47, 11.65, 10.98], [7.42, 8.01, 10.98], [2.1, 9.78, 10.98], [4.25, 12.27, 11.82], [0.0, 9.81, 12.35], [4.25, 9.81, 12.35], [6.37, 13.49, 12.35], [2.12, 13.49, 12.35], [4.25, 7.36, 12.87], [0.99, 7.93, 13.68], [1.14, 11.61, 13.68], [6.37, 9.9, 13.68], [3.26, 14.17, 14.48], [3.11, 10.48, 14.48], [6.37, 12.18, 14.49], [4.25, 7.36, 15.28], [4.24, 12.29, 15.8], [8.49, 12.27, 15.83], [6.39, 8.57, 15.81], [2.11, 8.6, 15.81], [8.5, 9.79, 16.39], [5.28, 10.37, 17.07], [5.34, 14.11, 17.16], [2.09, 12.39, 17.11], [3.3, 9.25, 17.92], [7.36, 13.04, 18.02], [1.99, 14.65, 17.97], [0.04, 9.83, 18.88], [4.1, 7.41, 19.24], [8.46, 7.42, 19.4], [2.24, 11.05, 19.18], [6.46, 11.06, 19.09], [4.41, 12.28, 19.54], [0.24, 11.04, 31.69], [4.92, 9.2, 31.48], [3.68, 11.04, 31.3], [1.83, 9.2, 31.36], [6.21, 11.04, 31.06], [7.75, 9.2, 30.95], [1.8, 11.04, 30.02], [3.48, 9.2, 29.57], [7.99, 11.04, 29.31], [6.14, 9.2, 29.27], [4.79, 11.04, 29.13], [1.14, 9.2, 28.77], [2.81, 11.04, 27.91], [7.7, 9.2, 27.59], [6.35, 11.05, 27.41], [4.47, 9.2, 27.34], [0.45, 11.04, 26.99], [2.15, 9.2, 26.72], [4.51, 11.03, 25.99], [6.27, 9.2, 25.66], [2.24, 11.03, 25.31], [0.37, 9.21, 25.28], [7.54, 11.05, 25.12], [3.92, 9.18, 24.75], [5.6, 11.03, 23.98], [1.95, 9.2, 23.57], [0.57, 11.05, 23.38], [7.26, 9.29, 23.32], [3.3, 11.04, 23.12], [5.0, 9.22, 22.67], [7.49, 11.08, 21.67], [0.67, 8.98, 21.62], [5.12, 11.11, 21.43], [3.24, 9.3, 21.19], [1.75, 11.0, 21.46], [6.7, 9.15, 20.78], [0.24, 7.36, 31.69], [4.92, 5.52, 31.48], [3.68, 7.36, 31.3], [1.83, 5.52, 31.36], [6.21, 7.36, 31.06], [7.75, 5.52, 30.95], [1.8, 7.36, 30.02], [3.48, 5.52, 29.57], [7.99, 7.36, 29.31], [6.14, 5.52, 29.27], [4.79, 7.36, 29.13], [1.14, 5.52, 28.77], [2.81, 7.36, 27.91], [7.7, 5.52, 27.59], [6.35, 7.37, 27.41], [4.47, 5.52, 27.34], [0.45, 7.36, 26.99], [2.15, 5.52, 26.72], [4.56, 7.36, 25.98], [6.27, 5.52, 25.67], [2.29, 7.35, 25.33], [0.37, 5.51, 25.28], [7.51, 7.36, 25.13], [3.94, 5.52, 24.73], [5.58, 7.36, 23.91], [1.95, 5.52, 23.58], [0.58, 7.37, 23.53], [7.25, 5.48, 23.35], [3.15, 7.36, 22.93], [4.98, 5.48, 22.63], [7.36, 7.4, 22.0], [0.68, 5.85, 21.64], [5.07, 7.36, 21.46], [3.19, 5.48, 21.18], [2.14, 7.42, 20.69], [6.68, 5.57, 20.89], [0.24, 3.68, 31.69], [4.92, 1.84, 31.48], [3.68, 3.68, 31.3], [1.83, 1.84, 31.36], [6.21, 3.68, 31.06], [7.75, 1.84, 30.95], [1.8, 3.68, 30.02], [3.48, 1.84, 29.57], [7.99, 3.68, 29.31], [6.14, 1.84, 29.27], [4.79, 3.68, 29.13], [1.14, 1.84, 28.77], [2.81, 3.68, 27.91], [7.7, 1.84, 27.59], [6.35, 3.69, 27.41], [4.47, 1.84, 27.34], [0.45, 3.68, 26.99], [2.15, 1.84, 26.72], [4.53, 3.69, 25.97], [6.27, 1.84, 25.66], [2.24, 3.68, 25.29], [0.37, 1.84, 25.27], [7.53, 3.68, 25.13], [3.9, 1.85, 24.76], [5.61, 3.67, 23.91], [1.92, 1.87, 23.55], [0.53, 3.69, 23.35], [7.22, 1.82, 23.32], [3.3, 3.68, 23.06], [4.94, 1.86, 22.66], [7.26, 3.59, 21.82], [0.58, 1.78, 21.58], [4.96, 3.66, 21.21], [3.15, 1.91, 21.13], [1.73, 3.75, 21.44], [6.54, 1.73, 20.71], [0.24, 14.72, 31.69], [4.92, 12.88, 31.48], [3.68, 14.72, 31.3], [1.83, 12.88, 31.36], [6.21, 14.72, 31.06], [7.75, 12.88, 30.95], [1.8, 14.72, 30.02], [3.48, 12.88, 29.57], [7.99, 0.0, 29.31], [6.14, 12.88, 29.27], [4.79, 14.72, 29.13], [1.14, 12.88, 28.77], [2.81, 14.72, 27.91], [7.7, 12.88, 27.59], [6.35, 0.01, 27.41], [4.47, 12.88, 27.34], [0.45, 0.0, 26.99], [2.15, 12.88, 26.72], [4.52, 0.01, 26.0], [6.27, 12.89, 25.66], [2.24, 0.01, 25.31], [0.37, 12.88, 25.25], [7.53, 14.72, 25.09], [3.88, 12.89, 24.82], [5.55, 0.02, 23.97], [1.95, 12.89, 23.56], [0.59, 0.01, 23.43], [7.22, 12.86, 23.3], [3.15, 0.06, 22.99], [4.94, 12.87, 22.81], [7.43, 0.01, 21.84], [0.6, 12.97, 21.59], [5.06, 14.68, 21.53], [3.12, 12.87, 21.34], [1.97, 0.03, 20.85], [6.66, 12.98, 20.73]], "relaxed_positions_A": [[1.32, 2.16, 6.72], [1.71, 7.42, 6.71], [5.46, 5.13, 6.72], [7.51, 1.81, 7.63], [3.17, 5.6, 7.64], [6.31, 7.31, 7.64], [4.25, 2.45, 8.08], [0.0, 14.72, 9.09], [4.35, 0.03, 8.79], [6.3, 3.75, 8.79], [2.1, 3.58, 8.79], [8.5, 4.91, 9.34], [5.22, 5.43, 10.26], [1.19, 1.81, 10.26], [6.34, 0.12, 10.26], [3.22, 4.29, 10.98], [3.17, 0.65, 10.98], [6.35, 2.42, 10.98], [0.0, 4.91, 11.82], [4.25, 2.45, 12.35], [0.0, 2.45, 12.35], [2.12, 6.13, 12.35], [6.37, 6.13, 12.35], [0.0, 0.0, 12.87], [5.24, 0.57, 13.68], [5.39, 4.25, 13.68], [2.12, 2.54, 13.68], [7.53, 6.79, 14.47], [7.35, 3.11, 14.48], [2.13, 4.81, 14.48], [8.49, 0.0, 15.29], [8.5, 4.91, 15.79], [4.26, 4.9, 15.79], [2.13, 1.22, 15.81], [6.37, 1.23, 15.83], [4.26, 2.44, 16.46], [1.0, 3.0, 17.1], [1.11, 6.7, 17.2], [6.38, 5.05, 17.1], [7.54, 1.83, 17.99], [3.16, 5.58, 17.91], [6.3, 7.32, 18.02], [4.38, 2.42, 19.06], [8.41, 0.03, 19.48], [4.11, -0.05, 19.26], [6.48, 3.7, 19.12], [2.26, 3.7, 19.15], [0.07, 4.93, 19.61], [5.57, 9.52, 6.72], [5.96, 0.06, 6.71], [1.21, 12.49, 6.72], [3.26, 9.17, 7.63], [7.42, 12.96, 7.64], [2.06, 14.67, 7.64], [8.5, 9.81, 8.08], [4.25, 7.36, 9.09], [0.1, 7.39, 8.79], [2.05, 11.11, 8.79], [6.35, 10.94, 8.79], [4.25, 12.27, 9.34], [0.97, 12.79, 10.26], [5.44, 9.17, 10.26], [2.09, 7.48, 10.26], [7.47, 11.65, 10.98], [7.42, 8.01, 10.98], [2.1, 9.78, 10.98], [4.25, 12.27, 11.82], [0.0, 9.81, 12.35], [4.25, 9.81, 12.35], [6.37, 13.49, 12.35], [2.12, 13.49, 12.35], [4.25, 7.36, 12.87], [0.99, 7.93, 13.68], [1.14, 11.61, 13.68], [6.37, 9.9, 13.68], [3.27, 14.17, 14.46], [3.1, 10.47, 14.46], [6.38, 12.18, 14.47], [4.25, 7.36, 15.29], [4.25, 12.28, 15.76], [8.49, 12.27, 15.81], [6.39, 8.57, 15.8], [2.12, 8.59, 15.81], [8.5, 9.79, 16.38], [5.27, 10.38, 17.06], [5.36, 14.08, 17.15], [2.11, 12.39, 17.07], [3.31, 9.24, 17.9], [7.38, 13.01, 18.02], [1.99, 14.64, 17.96], [0.05, 9.81, 18.87], [4.12, 7.38, 19.24], [8.45, 7.41, 19.4], [2.24, 11.05, 19.13], [6.47, 11.02, 19.09], [4.42, 12.21, 19.59], [0.17, 11.06, 31.76], [4.85, 9.22, 31.55], [3.61, 11.06, 31.38], [1.76, 9.22, 31.44], [6.14, 11.06, 31.13], [7.68, 9.22, 31.02], [1.73, 11.06, 30.1], [3.41, 9.22, 29.64], [7.92, 11.06, 29.38], [6.07, 9.22, 29.34], [4.72, 11.06, 29.21], [1.07, 9.22, 28.84], [2.74, 11.06, 27.98], [7.63, 9.22, 27.67], [6.28, 11.07, 27.48], [4.4, 9.22, 27.41], [0.38, 11.06, 27.06], [2.08, 9.21, 26.8], [4.49, 11.05, 26.04], [6.25, 9.23, 25.73], [2.23, 11.05, 25.38], [0.32, 9.22, 25.34], [7.52, 11.07, 25.09], [3.89, 9.19, 24.79], [5.53, 11.05, 24.03], [1.91, 9.21, 23.67], [0.58, 11.05, 23.39], [7.2, 9.3, 23.34], [3.23, 11.04, 23.1], [4.93, 9.23, 22.71], [7.54, 11.09, 21.66], [0.72, 8.95, 21.67], [5.19, 11.1, 21.48], [3.27, 9.33, 21.12], [1.73, 11.0, 21.4], [6.72, 9.15, 20.81], [0.17, 7.38, 31.76], [4.85, 5.54, 31.55], [3.61, 7.38, 31.38], [1.76, 5.54, 31.44], [6.14, 7.38, 31.13], [7.68, 5.54, 31.02], [1.73, 7.38, 30.1], [3.41, 5.54, 29.64], [7.92, 7.38, 29.38], [6.07, 5.54, 29.34], [4.72, 7.38, 29.21], [1.07, 5.54, 28.84], [2.74, 7.38, 27.98], [7.63, 5.54, 27.67], [6.28, 7.38, 27.48], [4.4, 5.54, 27.41], [0.38, 7.38, 27.06], [2.08, 5.53, 26.8], [4.54, 7.37, 26.01], [6.25, 5.53, 25.74], [2.27, 7.37, 25.4], [0.33, 5.53, 25.34], [7.47, 7.38, 25.15], [3.92, 5.55, 24.76], [5.54, 7.37, 23.95], [1.92, 5.54, 23.66], [0.55, 7.38, 23.59], [7.21, 5.49, 23.38], [3.07, 7.39, 22.92], [4.94, 5.5, 22.67], [7.39, 7.4, 22.0], [0.72, 5.88, 21.67], [5.07, 7.38, 21.49], [3.21, 5.48, 21.16], [2.15, 7.43, 20.68], [6.66, 5.58, 20.9], [0.17, 3.7, 31.76], [4.85, 1.86, 31.55], [3.61, 3.7, 31.38], [1.76, 1.86, 31.44], [6.14, 3.7, 31.13], [7.68, 1.86, 31.02], [1.73, 3.7, 30.1], [3.41, 1.86, 29.64], [7.92, 3.7, 29.38], [6.07, 1.86, 29.34], [4.72, 3.7, 29.21], [1.07, 1.86, 28.84], [2.74, 3.69, 27.98], [7.63, 1.86, 27.67], [6.28, 3.7, 27.48], [4.4, 1.86, 27.41], [0.38, 3.7, 27.06], [2.08, 1.85, 26.8], [4.52, 3.7, 26.0], [6.26, 1.86, 25.73], [2.24, 3.7, 25.37], [0.32, 1.85, 25.32], [7.51, 3.69, 25.1], [3.88, 1.86, 24.78], [5.56, 3.68, 23.94], [1.88, 1.88, 23.64], [0.55, 3.71, 23.38], [7.19, 1.83, 23.34], [3.24, 3.7, 23.07], [4.9, 1.88, 22.68], [7.3, 3.62, 21.84], [0.61, 1.77, 21.64], [4.99, 3.69, 21.25], [3.15, 1.92, 21.13], [1.71, 3.76, 21.41], [6.52, 1.77, 20.78], [0.17, 14.74, 31.76], [4.85, 12.9, 31.55], [3.61, 14.74, 31.38], [1.76, 12.9, 31.44], [6.14, 14.74, 31.13], [7.68, 12.9, 31.02], [1.73, 14.74, 30.1], [3.41, 12.9, 29.64], [7.92, 0.02, 29.38], [6.07, 12.9, 29.34], [4.72, 14.74, 29.21], [1.07, 12.9, 28.84], [2.74, 14.74, 27.98], [7.63, 12.9, 27.67], [6.28, 0.02, 27.48], [4.4, 12.9, 27.41], [0.38, 0.02, 27.06], [2.08, 12.89, 26.8], [4.51, 0.03, 26.04], [6.26, 12.91, 25.73], [2.23, 0.02, 25.38], [0.34, 12.9, 25.3], [7.5, 14.73, 25.09], [3.86, 12.91, 24.85], [5.51, 0.03, 24.0], [1.92, 12.9, 23.61], [0.55, 0.01, 23.45], [7.18, 12.86, 23.31], [3.09, 0.08, 22.99], [4.9, 12.89, 22.82], [7.43, 0.01, 21.83], [0.61, 12.99, 21.62], [5.05, 14.7, 21.54], [3.11, 12.88, 21.34], [1.96, 0.04, 20.82], [6.63, 12.98, 20.73]], "largest_force_eV_per_A": 0.021}, "run_times": ["structure search with the learned potential PET-MAD and D3 (240 atoms): 838 s on 16 vCPUs (Intel Xeon).", "r²SCAN+rVV10 relaxation of a slab in our DFT code, 7 runs (96 to 240 atoms): 204 to 1,280 s each on 16 vCPUs (AMD EPYC, Intel Xeon).", "r²SCAN+rVV10 single point of a slab in our DFT code, 7 runs (96 to 240 atoms): 94 to 1,264 s each on 16 vCPUs (AMD EPYC)."]}